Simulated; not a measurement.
{"formula": "ErTaO4", "space_group": "P2/c", "property": "shifts of the vibrations at Γ with pressure", "method": {"name": "harmonic modes at Γ, from force constants by perturbation theory in r²SCAN, in cells with 2% less and more volume, with the shape and atoms relaxed", "program": "Our DFT code, with our own scripts for the modes and their slopes", "known_error": "In our tests on 14 insulators without moments, half of 62 measured slopes, all under 10 cm⁻¹ per GPa, were met within 0.4, and nine in ten within 1.1."}, "notes": ["A Grüneisen parameter is −d ln ν/d ln V, and a slope is that times the frequency over the bulk modulus, both at zero pressure and 0 K.", "In our tests, two codes' Grüneisen parameters differed by up to 0.15 for lines above 170 cm⁻¹, and mostly by up to 0.4 for those from 90 to 150, and none under 90 was compared. For a line near 90 cm⁻¹ that pressure softens fast, they were −5.9 and −4.4.", "Polar modes are taken at their transverse frequencies.", "The cell's angles change too, so the axes' changes needn't add up to the volume's.", "Our tests of these vibrations against measurement had no crystal with a partly filled 4f shell in the core.", "The values leave out spin–orbit coupling.", "The remaining notes are on the crystal's structure and ground state.", "Er is calculated as trivalent, with its 4f electrons held in the core, so their moment and levels are left out. Its PAW file is pslibrary's, regenerated with an added f projector that was set by agreement with VASP.", "The gap in r²SCAN is usually too narrow, but the 4f levels that are left out, above all Pr's and Tb's, can really lie inside a wide gap, and make the real one narrower still.", "The ground state's values with spin–orbit coupling are our DFT code's without it, plus the changes that VASP finds in r²SCAN, since our DFT code can't add it with our PAW files that hold 4f electrons in the core."], "values": {"highest_mode_slope_cm-1_per_GPa": 3.0, "highest_mode_gruneisen_parameter": 0.58, "least_gruneisen_parameter_of_modes_from_50_cm-1": -1.43, "modes": [{"frequency_cm-1": 107, "symmetry": "Ag", "allowed_in": "Raman", "gruneisen_parameter": 3.9, "slope_cm-1_per_GPa": 2.7, "kinetic_energy_and_motion": "Er 51%, Ta 38%"}, {"frequency_cm-1": 108, "symmetry": "Bg", "allowed_in": "Raman", "gruneisen_parameter": 3.2, "slope_cm-1_per_GPa": 2.2, "kinetic_energy_and_motion": "Er 65%, Ta 32%"}, {"frequency_cm-1": 125, "symmetry": "Bg", "allowed_in": "Raman", "gruneisen_parameter": 1.3, "slope_cm-1_per_GPa": 1.1, "kinetic_energy_and_motion": "Er 82%, Ta 17%"}, {"frequency_cm-1": 136, "symmetry": "Au", "allowed_in": "infrared", "gruneisen_parameter": 2.9, "slope_cm-1_per_GPa": 2.5, "kinetic_energy_and_motion": "Er 56%, Ta 39%"}, {"frequency_cm-1": 139, "symmetry": "Bu", "allowed_in": "infrared", "gruneisen_parameter": 5.2, "slope_cm-1_per_GPa": 4.7, "kinetic_energy_and_motion": "Er 47%, O 28%, Ta 25%"}, {"frequency_cm-1": 146, "symmetry": "Bg", "allowed_in": "Raman", "gruneisen_parameter": 2.4, "slope_cm-1_per_GPa": 2.3, "kinetic_energy_and_motion": "Ta 59%, Er 33%"}, {"frequency_cm-1": 156, "symmetry": "Bu", "allowed_in": "infrared", "gruneisen_parameter": 1.8, "slope_cm-1_per_GPa": 1.8, "kinetic_energy_and_motion": "Er 40%, Ta 32%, O 28%"}, {"frequency_cm-1": 182, "symmetry": "Bg", "allowed_in": "Raman", "gruneisen_parameter": 0.67, "slope_cm-1_per_GPa": 0.8, "kinetic_energy_and_motion": "Ta 50%, O 46%"}, {"frequency_cm-1": 182, "symmetry": "Ag", "allowed_in": "Raman", "gruneisen_parameter": 0.08, "slope_cm-1_per_GPa": 0.1, "kinetic_energy_and_motion": "Er 44%, O 34%, Ta 22%"}, {"frequency_cm-1": 197, "symmetry": "Bu", "allowed_in": "infrared", "gruneisen_parameter": -1.43, "slope_cm-1_per_GPa": -1.8, "kinetic_energy_and_motion": "O 89%"}, {"frequency_cm-1": 223, "symmetry": "Ag", "allowed_in": "Raman", "gruneisen_parameter": 2.98, "slope_cm-1_per_GPa": 4.3, "kinetic_energy_and_motion": "O 76%, Ta 22%"}, {"frequency_cm-1": 264, "symmetry": "Bu", "allowed_in": "infrared", "gruneisen_parameter": 1.2, "slope_cm-1_per_GPa": 2.0, "kinetic_energy_and_motion": "O 60%, Ta 21%, Er 19%"}, {"frequency_cm-1": 265, "symmetry": "Au", "allowed_in": "infrared", "gruneisen_parameter": -1.17, "slope_cm-1_per_GPa": -2.0, "kinetic_energy_and_motion": "O 95%"}, {"frequency_cm-1": 285, "symmetry": "Ag", "allowed_in": "Raman", "gruneisen_parameter": 1.51, "slope_cm-1_per_GPa": 2.8, "kinetic_energy_and_motion": "O 86%"}, {"frequency_cm-1": 286, "symmetry": "Bg", "allowed_in": "Raman", "gruneisen_parameter": 1.48, "slope_cm-1_per_GPa": 2.7, "kinetic_energy_and_motion": "O 52%, Ta 32%, Er 15%"}, {"frequency_cm-1": 305, "symmetry": "Bu", "allowed_in": "infrared", "gruneisen_parameter": 0.71, "slope_cm-1_per_GPa": 1.4, "kinetic_energy_and_motion": "O 87%; stretches Ta–O"}, {"frequency_cm-1": 320, "symmetry": "Au", "allowed_in": "infrared", "gruneisen_parameter": 0.98, "slope_cm-1_per_GPa": 2.0, "kinetic_energy_and_motion": "O 97%"}, {"frequency_cm-1": 359, "symmetry": "Bg", "allowed_in": "Raman", "gruneisen_parameter": 2.6, "slope_cm-1_per_GPa": 6.0, "kinetic_energy_and_motion": "O 99%"}, {"frequency_cm-1": 388, "symmetry": "Au", "allowed_in": "infrared", "gruneisen_parameter": 1.39, "slope_cm-1_per_GPa": 3.5, "kinetic_energy_and_motion": "O 93%"}, {"frequency_cm-1": 418, "symmetry": "Bu", "allowed_in": "infrared", "gruneisen_parameter": 0.95, "slope_cm-1_per_GPa": 2.5, "kinetic_energy_and_motion": "O 95%"}, {"frequency_cm-1": 420, "symmetry": "Ag", "allowed_in": "Raman", "gruneisen_parameter": 0.36, "slope_cm-1_per_GPa": 1.0, "kinetic_energy_and_motion": "O 99%"}, {"frequency_cm-1": 433, "symmetry": "Bg", "allowed_in": "Raman", "gruneisen_parameter": 1.82, "slope_cm-1_per_GPa": 5.1, "kinetic_energy_and_motion": "O 99%"}, {"frequency_cm-1": 510, "symmetry": "Ag", "allowed_in": "Raman", "gruneisen_parameter": 0.39, "slope_cm-1_per_GPa": 1.3, "kinetic_energy_and_motion": "O 100%; stretches Ta–O"}, {"frequency_cm-1": 511, "symmetry": "Bg", "allowed_in": "Raman", "gruneisen_parameter": 0.5, "slope_cm-1_per_GPa": 1.6, "kinetic_energy_and_motion": "O 99%; stretches Ta–O"}, {"frequency_cm-1": 539, "symmetry": "Bu", "allowed_in": "infrared", "gruneisen_parameter": 1.39, "slope_cm-1_per_GPa": 4.8, "kinetic_energy_and_motion": "O 89%; stretches Ta–O"}, {"frequency_cm-1": 552, "symmetry": "Au", "allowed_in": "infrared", "gruneisen_parameter": 1.19, "slope_cm-1_per_GPa": 4.2, "kinetic_energy_and_motion": "O 99%"}, {"frequency_cm-1": 621, "symmetry": "Au", "allowed_in": "infrared", "gruneisen_parameter": 1.04, "slope_cm-1_per_GPa": 4.2, "kinetic_energy_and_motion": "O 97%; stretches Ta–O"}, {"frequency_cm-1": 660, "symmetry": "Bu", "allowed_in": "infrared", "gruneisen_parameter": 1.02, "slope_cm-1_per_GPa": 4.4, "kinetic_energy_and_motion": "O 92%; stretches Ta–O"}, {"frequency_cm-1": 667, "symmetry": "Bg", "allowed_in": "Raman", "gruneisen_parameter": 1.03, "slope_cm-1_per_GPa": 4.4, "kinetic_energy_and_motion": "O 98%; stretches Ta–O"}, {"frequency_cm-1": 673, "symmetry": "Ag", "allowed_in": "Raman", "gruneisen_parameter": 1.0, "slope_cm-1_per_GPa": 4.3, "kinetic_energy_and_motion": "O 96%; stretches Ta–O"}, {"frequency_cm-1": 704, "symmetry": "Bg", "allowed_in": "Raman", "gruneisen_parameter": 1.05, "slope_cm-1_per_GPa": 4.8, "kinetic_energy_and_motion": "O 94%; stretches Ta–O"}, {"frequency_cm-1": 801, "symmetry": "Au", "allowed_in": "infrared", "gruneisen_parameter": 0.72, "slope_cm-1_per_GPa": 3.7, "kinetic_energy_and_motion": "O 100%; stretches Ta–O"}, {"frequency_cm-1": 820, "symmetry": "Ag", "allowed_in": "Raman", "gruneisen_parameter": 0.58, "slope_cm-1_per_GPa": 3.0, "kinetic_energy_and_motion": "O 97%; stretches Ta–O"}], "bulk_modulus_GPa": 155, "percent_change_of_axes_for_1_percent_of_volume": {"a": 0.22, "b": 0.57, "c": 0.21}}, "structure": {"cell": {"a": 5.077, "b": 5.405, "c": 5.265, "beta": 96.34}, "sites": [["Er", "2e", 0, 0.2344, 0.25], ["Ta", "2f", 0.5, 0.6978, 0.25], ["O", "4g", 0.2495, 0.0802, 0.596], ["O", "4g", 0.2655, 0.4375, 0.9913]], "relaxed_in": "r²SCAN", "starting_structure": "a calculated one from the Materials Project"}, "ground_state": {"method": "r²SCAN", "program": "our DFT code", "energy_above_hull_meV_per_atom": 0, "magnetic_order_without_4f_moments": "none"}, "notes_on_the_results": {"notes": ["A separate calculation of its harmonic spectrum, by frozen waves, found no imaginary mode at its own wavevectors."]}, "run_times": {"this_property": ["Our DFT code, r²SCAN relaxation in a fixed cell, 9 runs (12 atoms, 280 k-points): from 9 s (1 step) to 24 s (6 steps) on 16 vCPUs (AMD EPYC), summing to 2.6 min.", "Our DFT code, r²SCAN DFPT Γ-point phonons with their ground state, 3 runs (12 atoms, 72 k-points): 94 s to 2.7 min each on 16 vCPUs (Intel Xeon), summing to 6.7 min.", "Together these used 2.5 vCPU-hours."]}}